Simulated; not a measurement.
{"formula": "RbDyMgTe3", "space_group": "Cmcm", "property": "refractive index and optical absorption", "method": {"name": "r²SCAN+rVV10 by independent particles, moved to HSE06's gap, without excitons, local fields, phonons or spin–orbit coupling", "program": "our DFT code", "known_error": "We have no test with 4f electrons held in the core, and in our tests on 54 other crystals with direct gaps over 1.2 eV, it missed the refractive index measured below the gap by 3% on average."}, "notes": ["If p, d or f levels of Te form a band edge, spin–orbit coupling mixes them, which can brighten a weak or forbidden transition, though not one that parity forbids, and can shrink the spread between polarisations. The 4f electrons of Dy are held in the core, so every transition from or to them is missing, and the real crystal can absorb light below these onsets.", "The onsets share the error of HSE06's gap. In our tests on six semiconductors with 4f electrons in the core, HSE06's gap was narrower than the measured one, mostly an edge of absorption, by 0.35 eV on average and by up to 0.6.", "Coordinates of k are in the reciprocal axes of the conventional cell.", "The remaining notes are on the crystal's structure and ground state.", "Dy is calculated as trivalent, with its 4f electrons held in the core, so their moment and levels are left out. Its PAW file is pslibrary's, regenerated with an added f projector that was set by agreement with VASP.", "The gap in r²SCAN+rVV10 is typically 20 to 30% too narrow, by our tests.", "With spin–orbit coupling a gap in r²SCAN+rVV10 is usually too narrow, so it needn't be nearer the real one than the gap without.", "The ground state's values with spin–orbit coupling are our DFT code's without it, plus the changes that VASP finds in r²SCAN, since our DFT code can't add it with our PAW files that hold 4f electrons in the core."], "caution": "Some of these results are doubtful; see the notes after them.", "structure": {"cell": {"a": 4.483, "b": 15.987, "c": 11.756}, "sites": [["Rb", "4c", 0, 0.2527, 0.25], ["Dy", "4a", 0, 0, 0], ["Mg", "4c", 0, 0.5377, 0.25], ["Te", "4c", 0, 0.9331, 0.25], ["Te", "8f", 0, 0.3715, 0.552]], "relaxed_in": "r²SCAN+rVV10", "starting_structure": "a calculated one from the Alexandria database"}, "values": {"refractive_index_at_long_wavelengths": 2.44, "electronic_permittivity": 5.95, "refractive_index_at_589_nm": 2.69, "refractive_index_at_589_nm_by_polarisation": {"along a": 2.81, "along b": 2.54, "along c": 2.7}, "birefringence_at_long_wavelengths": 0.137, "birefringence_at_589_nm": 0.267, "abbe_number": null, "onset_of_direct_absorption_at_1_per_μm_eV": 2.49, "onset_above_band_gap_eV": 0.16, "onset_of_direct_absorption_at_10_per_μm_eV": 2.99, "direct_absorption_at_589_nm_per_μm": 0, "efficiency_of_an_ideal_solar_cell_0.5_μm_thick_by_direct_absorption_percent": 11.8}, "ground_state": {"method": "r²SCAN+rVV10", "program": "our DFT code", "energy_above_hull_meV_per_atom": 9, "magnetic_order_without_4f_moments": "none"}, "notes_on_the_results": {"notes": ["Every transition is moved up by 0.36 eV, which makes the least direct gap 2.44 eV, as in HSE06. The band gap in HSE06 is 2.34 eV, and without phonons nothing is absorbed between the two.", "The transition across r²SCAN+rVV10's least direct gap, at the zone-boundary point k = (0, 1, 0), is weak: its Kane energy 2|p|²/m is 0.01 eV, as a mean over polarisations (0.00 along a, 0.00 along b and 0.04 along c). The first transition at that point whose mean Kane energy is 1 eV or more lies 0.06 eV higher.", "Some polarisation reaches 1 per μm at 2.47 eV, and at 2.99 eV all of them do, a spread of 0.51 eV. By axis, it is first reached at 2.47 eV along a, 2.73 eV along b and 2.99 eV along c.", "Up to 9 eV, the mean ε₂, smoothed by 0.1 eV, has peaks of 8.4 at 3.8 eV, 9.8 at 5.5 eV and 9.3 at 6.3 eV.", "The mean index rises by 0.3533 from 656 to 486 nm, for an Abbe number of 4.8, which doesn't count, since the crystal absorbs at or near those wavelengths.", "Sunlight (AM1.5G) offers 8.4 mA/cm² above the band gap of 2.34 eV, of which a film 500 nm thick on a mirror, with no reflection at its front, absorbs 6.3 by direct transitions. With only the radiative loss of a perfect absorber with that gap, a film's efficiency would be 11.8%.", "Spin–orbit coupling, which is left out, narrows the least direct gap by an estimated 0.25 eV, and may move the onsets by as much.", "The remaining notes are on the crystal's structure and ground state.", "The ground state's band edges weren't searched for again with spin–orbit coupling, so its gap with that may be too wide."]}, "run_times": {"this_property": ["Our DFT code, HSE06 single point with band energies (12 atoms, 24 k-points, bands at 3 k-points): 2.1 min on 16 vCPUs (Intel Xeon).", "Our DFT code, r²SCAN+rVV10 single point with independent-particle optics (12 atoms, 40 k-points, 20-point k-mesh for the optics, 160 bands, k·p interpolation between the k-points): 3.0 min on 4 vCPUs (Intel Xeon).", "Our DFT code, r²SCAN+rVV10 single point with independent-particle optics (12 atoms, 40 k-points, 1 k-point for the optics, 35 empty bands): 69 s on 4 vCPUs (Intel Xeon).", "Together these used 50 vCPU-minutes."]}}